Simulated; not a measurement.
{"property": "XPS core-level shifts at a defect", "host": "bixbyite Sc₂O₃", "formula": "Sc2O3", "space_group": "Ia-3", "defect": "Mg on a site of Sc next to N on a site of O", "symbol": "Mg_Sc–N_O(0)", "charge": 0, "series": ["Core-level shifts of Mg in bixbyite Sc₂O₃", "Core-level shifts of N in bixbyite Sc₂O₃", "Core-level shifts of the host's atoms around a guest on a site of Sc next to N on a site of O in bixbyite Sc₂O₃"], "method": "Every value is calculated by DFT, and not measured, in the plane-wave PAW program VASP 6.6.1. The cell has 160 sites, on a lattice from r²SCAN in our DFT code, with one mean-value k-point, a cutoff of 410 eV and the PAW files Mg_GW, N, O and Sc_sv. The start is the lowest state of this charge in an earlier search of many sites, shapes and spins, in r²SCAN and HSE06. Its relaxation is in the meta-GGA r²SCAN, as a closed shell. That state's bonds, charges and core levels are used to choose at most three atoms, within 5.5 Å of the defect. On that structure, r²SCAN, the screened hybrid HSE06 and the GGA PBEsol give each one's binding energy as the difference of two total energies (ΔSCF), without and with a whole core hole. Its electron leaves the cell, the valence electrons relax, and the atoms and the other core electrons are held. The hole has no spin, and there is no spin–orbit coupling. Such an energy holds a constant of the PAW file, so only its shift is given, from a reference in the same supercell. Our own code aligns each cell with the perfect one by its far atoms' core levels, and takes out the potential of a charged defect's images, as Kumagai and Oba's point charges (Phys. Rev. B 89, 195205) in the crystal's calculated static permittivity. Bader charges are from critic2, with the smooth valence density summed in the whole density's basins, so they can differ from all-electron ones. The warm-ups start from neutral atoms' density, which in a charged cell draws a harmless warning from VASP's mixer (BRMIX).", "definitions": "A positive shift is to a higher binding energy. It's that between two peaks of one sample, with one Fermi level, in the limit of few defects. A defect that moves the Fermi level also moves all the peaks together, which isn't counted. A charged defect's own potential is counted, with no screening by free carriers or by a nearby defect of the other sign. The initial-state part is from the Kohn–Sham core level in the ground state, and the screening part is the rest, which is negative where the electrons screen the hole better than at the reference. The final state is the one that an SCF with a closed shell reached, and there are no satellites, widths or intensities. Few atoms lie beside a dilute defect, so a shift doesn't show that its peak could be seen. A small v is a vacancy.", "lab_check": "This method missed its lab check, whose mark was a mean miss of 25%. On 36 shifts of a host's atom with one or two known bonds changed, r²SCAN's mean miss was 0.63 eV, or 56% of the measured shifts' mean size (59% in HSE06 and 52% in PBEsol). Of the 34 that were measured at 0.3 eV or more, it gave 33 the right sign and 1 almost no shift, but it gave the smaller shift of Si–H in silicon the wrong sign. All are lines of O, C, Si, Ge or As, so no metal's line was checked, and none was measured at a lone defect in a bulk crystal. They are of the same bond at a surface, at an interface or in a film, where its strain, screening and charge differ. Our shift was too large in 13 of the 14 where our defect was charged (mostly O–H), and too small in 15 of the 22 where it was neutral. On 6 shifts between two forms of a guest, mostly in heavily doped or implanted samples, r²SCAN's mean miss was 2.55 eV (89%), with every sign right. Most of that miss is from two shifts in SiO₂ between forms of opposite charge, which it made about 2.5 times too large.", "known_error": "In our tests in r²SCAN, a cell about twice as large moved 35 shifts at 16 charged defects by a mean 0.02 eV (1.5% of their mean size) and at most 0.08, and 12 shifts at 6 neutral ones by a mean 0.04 eV (6%) and at most 0.15, at a deep defect in silicon. A cutoff of 600 eV with harder PAW files for the light elements moved 20 shifts by a mean 0.01 eV (0.7%). Like atoms' core levels in the perfect cells differ by up to 0.04 eV, and mostly by under 0.01, so a shift of under 0.1 eV means little. Searching 61 defects again, with three times the random moves, found a lower state at 7 of their 183 stable charges (4%).", "notes": ["In our test on one pair of gas molecules, the frozen core of this PAW file for Mg made the Mg 2p shift 13% larger than all-electron ΔSCF's in PySCF."], "lines": [{"line": "Mg 2p", "atom": "Mg1", "which": "the defect's own Mg", "neighbours_in_r²SCAN": "5 O at 1.97 to 2.14 Å", "Bader_charge_in_r²SCAN_e": 1.68, "against": "the line of Mg_Sc(-1) in the same crystal", "shift_eV": {"r²SCAN": 0.2, "HSE06": 0.23, "PBEsol": 0.21}, "agreement_between_methods": "The three methods agree on the sign. They span 0.03 eV, or 14% of their mean size.", "parts_in_r²SCAN_eV": {"initial_state": 0.23, "screening": -0.03}, "alignment_and_images_included_in_r²SCAN_eV": 0.19, "reference_sites_in_r²SCAN": [{"neighbours": "6 O at 2.13 Å", "Bader_charge_e": 1.69}]}, {"line": "N 1s", "atom": "N2", "which": "the defect's own N", "neighbours_in_r²SCAN": "1 O at 1.56 Å and 3 Sc at 2.04 to 2.24 Å", "Bader_charge_in_r²SCAN_e": -1.01, "against": "the line of N_O(-1) in the same crystal", "shift_eV": {"r²SCAN": 2.86, "HSE06": 2.98, "PBEsol": 2.67}, "agreement_between_methods": "The three methods agree on the sign. They span 0.31 eV, or 11% of their mean size.", "parts_in_r²SCAN_eV": {"initial_state": 2.53, "screening": 0.33}, "alignment_and_images_included_in_r²SCAN_eV": 0.16, "reference_sites_in_r²SCAN": [{"neighbours": "4 Sc at 2.04 to 2.11 Å", "Bader_charge_e": -1.72}]}, {"line": "Sc 2p", "atom": "Sc6", "which": "the Sc whose bonds the defect changes most, or one of several such, which is on or near a site of its own, 2.0 Å from the nearest part of the defect", "neighbours_in_r²SCAN": "1 N at 2.04 Å and 5 O at 2.05 to 2.13 Å", "Bader_charge_in_r²SCAN_e": 1.98, "against": "the line of Sc on the same kind of site in the perfect crystal", "shift_eV": {"r²SCAN": -0.94, "HSE06": -1.0, "PBEsol": -0.9}, "shift_from_the_mean_line_of_all_its_sites_eV": {"r²SCAN": -0.97, "HSE06": -1.03, "PBEsol": -0.93}, "agreement_between_methods": "The three methods agree on the sign. They span 0.10 eV, or 11% of their mean size.", "parts_in_r²SCAN_eV": {"initial_state": -0.8, "screening": -0.14}, "alignment_and_images_included_in_r²SCAN_eV": -0.04, "reference_sites_in_r²SCAN": [{"share": 0.25, "neighbours": "6 O at 2.12 Å", "Bader_charge_e": 2.08, "shift_from_the_mean_eV": 0.07}, {"is_this_atom's": true, "share": 0.75, "neighbours": "6 O at 2.08 to 2.16 Å", "Bader_charge_e": 2.07, "shift_from_the_mean_eV": -0.02}]}], "structure_in_r²SCAN": {"shape": "One Mg lies on a 6-fold site of Sc, with 5 O at 1.97 to 2.14 Å. One N lies 0.74 Å from a 4-fold site of O, with 1 O at 1.56 Å and 3 Sc at 2.04 to 2.24 Å. Those two atoms are 3.04 Å apart. Of the host's other atoms, these have drawn apart: Sc–O from 2.16 to 2.89 Å. The site of Sc that holds Mg is of kind 2 of 2, which has 6 O at 2.08 to 2.16 Å in the perfect crystal.", "largest_force_eV_per_Å": 0.03, "triplet_above_the_closed_shell_at_this_structure_and_k_point_eV": 2.82, "nearest_and_most_shifted_atoms": {"columns": "atom, x, y and z (Å from the defect's middle), Bader charge (e), and initial-state shift (eV; Mg 2p, N 1s, O 1s and Sc 2p) from its own site in the perfect crystal, or for one of the defect's own atoms from its reference", "rows": ["Mg1 0.860 -1.010 0.747 +1.68 +0.23", "N2 -0.860 1.010 -0.747 -1.01 +2.53", "O3 -1.905 2.171 -0.744 -1.01 +1.77", "O4 2.313 -1.882 1.743 -1.42 -0.30", "O5 2.150 0.053 -0.417 -1.43 -0.24", "Sc6 -1.304 1.500 1.182 +1.98 -0.80", "O7 0.039 -2.090 -0.848 -1.43 -0.22", "O8 0.084 0.349 2.149 -1.42 -0.17", "O9 -0.393 -2.335 1.858 -1.41 -0.33", "Sc10 -1.377 -0.886 -1.807 +2.05 -0.18", "Sc11 1.090 1.251 -1.821 +2.05 -0.17", "O12 -0.057 0.019 -3.219 -1.38 -0.10", "O13 0.091 2.748 -2.835 -1.36 -0.07", "O14 -2.787 0.358 -2.838 -1.36 -0.09", "Sc15 1.121 -3.021 3.113 +2.07 -0.16", "Sc16 -1.325 -3.319 0.318 +2.07 -0.07", "Sc17 -3.468 -0.929 -4.292 +2.06 -0.18"]}, "references": {"Mg_Sc(-1)": "One Mg lies on a 6-fold site of Sc, with 6 O at 2.13 Å. The site of Sc that holds Mg is of kind 1 of 2, which has 6 O at 2.12 Å in the perfect crystal.", "N_O(-1)": "One N lies on a 4-fold site of O, with 4 Sc at 2.04 to 2.11 Å."}, "primitive_cell_Å": ["4.9169 4.9169 4.9169", "4.9169 -4.9169 -4.9169", "-4.9169 4.9169 -4.9169"], "supercell_matrix": [[1, 2, 1], [-2, -1, -1], [-1, 0, 1]], "nearest_image_Å": 13.9}, "run_times": ["r²SCAN relaxation in VASP, with core levels and a triplet's single point, 3 runs (160 atoms): 729 to 885 s each on 16 vCPUs (AMD EPYC, Intel Xeon).", "r²SCAN relaxation of the perfect cell in VASP, with core levels (160 atoms): 527 s on 16 vCPUs (AMD EPYC).", "r²SCAN single point in VASP, and its Bader charges in critic2, 4 runs (160 atoms): 210 to 348 s each on 16 vCPUs (AMD EPYC, Intel Xeon).", "r²SCAN single points without a core hole and with each, in VASP, from a semilocal warm-up, 5 runs (160 atoms): 602 to 3,189 s each on 16 vCPUs (AMD EPYC, Intel Xeon).", "HSE06 single point without a core hole, in VASP, from a semilocal warm-up, 4 runs (160 atoms): 1,832 to 2,474 s each on 16 vCPUs (AMD EPYC, Intel Xeon).", "HSE06 single point with a core hole, in VASP, from a semilocal warm-up, 8 runs (160 atoms): 1,684 to 2,953 s each on 16 vCPUs (AMD EPYC, Intel Xeon).", "PBEsol single points without a core hole and with each, in VASP, from a semilocal warm-up, 5 runs (160 atoms): 297 to 1,525 s each on 16 vCPUs (AMD EPYC, Intel Xeon).", "PBEsol single point without a core hole, in VASP, from a semilocal warm-up (160 atoms): 157 s on 16 vCPUs (AMD EPYC)."]}